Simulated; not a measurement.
{"film": "Al3Ta", "face": "Al₃Ta(110)", "precursor": "TaF5", "co_reactants": ["Al(C2H5)3"], "about": "A calculated cycle of thermal atomic layer deposition (ALD), in growth on one face of the film itself, so it says nothing of nucleation on another material. Its values are calculated, and use a measurement only where they say so. The precursor and the process may never have been tried, and volatility wasn't calculated. * marks an adsorbed species, (g) a gas and (s) a solid. Formulas show which atoms are joined, and no multiple bonds.", "caveat": "In rev-vdW-DF2's tests of this slab with Cl, CO and an adatom, a finer k-mesh than the energies' moved an energy of adsorption by up to 0.01 eV (0.7%), a wider cell (where the site was the same) by 0.01 eV (0.6%), and more held layers by 0.04 eV (2.3%), where the percentages are of those energies' mean size.", "series": ["Thermal ALD on Al₃Ta(110) with Al(C2H5)3, in which the metal's precursor changes", "Thermal ALD on Al₃Ta(110) from TaF5, in which the co-reactant changes", "Thermal ALD from TaF5 and Al(C2H5)3, in which the film or its face changes"], "conditions": "TaF5 at 10 Pa for 2 s, then Al(C2H5)3 at 100 Pa for 10 s, each followed by 5 s in vacuum. Single TaF5 units are in equilibrium with larger molecules, which are taken to land as such units with no barrier. Single Al(C2H5)3 units are in equilibrium with larger molecules, which are taken to land as such units with no barrier.", "method": {"slab": "The slab was cut from the crystal at rev-vdW-DF2's lattice (a = 3.846, c = 8.550 Å), and is 8.1 Å thick, with its lowest 57% of atoms held and Al outermost. In rev-vdW-DF2 it had the lowest surface energy of 23 endings of 9 low-index faces that aren't polar, each in its smallest cell, at chemical potentials midway between those of the film's equilibria with its two neighbouring solids.", "dft": "Plane-wave PAW DFT in our DFT code. Each adsorbed fragment and each step was calculated alone on a slab about 11 to 14 Å wide. Learned potentials proposed poses and paths, and rev-vdW-DF2 gave the structures and the adsorbates' harmonic vibrations. r²SCAN+rVV10, optB88-vdW and RPBE are single points on those. optB88-vdW is close kin to rev-vdW-DF2, so their agreement shows little. RPBE has no dispersion, and can leave a molecule unbound on those structures, which acts as a false barrier to its landing, so its kinetics means little for bulky precursors.", "network": "The steps were listed by rule: the loss of each ligand, the scissions of small fragments, chosen transfers of H and of ligands, and the ways to volatile products. A step outside that list may be faster. A metal complex or silane that any of our cycles doses is taken only in the pose in which it lands, even where a step makes it on the face. Some have a form that is lower by 0.2 to about 2 eV, so such a step can be far too slow. No step here joins C* to C2*, which can matter. The co-reactant by itself runs on all this cycle's steps, which depend on the precursor's ligands, so its own deposit, and whether growth counts as self-limited, can differ greatly between cycles on one face.", "rates": "Harmonic transition-state theory, on the adsorbates' own modes less a saddle's lowest, with those under 50 cm⁻¹ raised to that, and ideal gases with their full entropy. There's no tunnelling, and equivalent paths count once. Diffusion and a molecule's landing in its adsorbed state are assumed to have no barrier. An atom joins or leaves a solid, with no barrier, as a bare adatom. On a flat face a lone one usually lies well above the solid, so the last ligand may leave more easily at a real step or island. A metal atom can also do so with one of the face's O, as at a kink, and in a further run with one halogen. Either can give etching, which may or may not be real. Where DFT's layers of a compound film's own elements, or of Al or Zn, gather into islands, atoms also pass straight between those and the solids, which can speed etching as well as growth, though a step's values are a lone adatom's. Other atoms first have to leave theirs.", "simulation": "Our own mean-field rate equations, with 15 sites a nm² and nothing fitted to measurements, ran from the clean face for up to 100 cycles. Residues can go on building up for thousands, so even a growth that isn't marked as still changing may later fall, or stop. By-products never return, one with a metal, Si or B but no C or H leaves no faster than its vapour pressure in that functional allows (where it isn't also a reactant, and the calculated solids and 100 Pa of O2 can make it up; RPBE's is often many powers of ten above the others', and can give false etching), and the face keeps its structure. In a cycle, residues stay on top and block the face, and a solid that their chemical potentials favour is only noted. The precursor was also run by itself, on the steps that all its cycles on this face share, and once more with its metal's carbides, nitrides, oxides and phosphides free to grow and one atomic layer of the film within reach. Any carbon of its own can also become graphite, with no barrier, in a third such run, and in no other. In those three its own O, and its N except on a nitride, are crowded as its other fragments are. No other solid has a surface of its own, so the model can miss the growth of an oxide that ends a real window. The cycles ended sooner only where they repeated exactly, or were very slow to integrate. Any others are marked as still changing if their deposit varied by over 5% plus 0.005 atoms a nm² in the last 30, unless they swing. A swing's mean can depend on the time steps. The metal and each calculated compound of the film's two elements can grow, with no barrier to nucleation or to mixing, though a bare metal atom reaches a compound only through its pure solid, and one atomic layer of the earlier film can react in each cycle, or in the whole of a reactant's run by itself. Many windows rest on that depth. Bare foreign adatoms that are under 1e-20 a site name no solid, unless the face also holds islands of them, or bare carbon chains.", "crowding": "A fragment's binding weakens as in DFT's layers of it, or of one with the same two or more atoms other than H, and steeply beyond the densest, which a small cell can make too sharp for a large ligand. Any other, and NH3, is raised by the layer's spreading pressure times its van der Waals footprint, and if it's volatile by at most its binding. Any attraction in DFT's layers is left out, unless single atoms gather into islands. A gas with a calculated vapour pressure counts as volatile above 1e-4 Pa, a sharp switch that can itself start or stop the growth. Only this cycle's own layers lend their curves, so another cycle on this face may crowd the same fragment differently. A molecule that may lie on top of the layer takes almost no room, so one that evaporates slowly can pile up past a layer. A metal complex's saddle is raised as its reactants are, and any other by the mean of its two sides. There are no hydrogen bonds between unlike species, so NH3 and H2O are hindered too much. In 5678 of our rev-vdW-DF2 calculations of a fragment or a saddle in a layer of another, made after this rule was chosen, the mean rise was 0.52 eV, and 0.80 eV by this rule, whose mean error was 0.50 eV (77% of the rises' mean size). 40% of those layers were of O, CO, Cl or F, and 75% on pure metals. A full layer can jam, since a step's products need their whole size in it, which can give a false lack of growth. Growth can be very sensitive to those sizes: making one residue 7% smaller cut one cycle's a hundredfold, and giving fragments that differ only in H their own sizes, in place of one, moved some onsets by over 200 K, in several functionals alike. The model also assumes that H crowds only H, that bare metal atoms crowd only each other, that a co-reactant's own O, N, halogen, Si, B, Al or Zn species crowd only each other (but for O beside a halide or oxide precursor), and that all the rest crowd each other. In DFT's layers those groups do crowd each other. The assumption stands in for a real layer's defects and for reactions on top of it, so the groups' amounts can add up to more than a real face holds. One further run has a single group."}, "checks_against_measurements": ["This model missed our pass mark against published processes (70% of each outcome right, and temperatures within 50 K, better than guessing their median and 75% in order). So did an earlier version, whose cases guided its changes. It ran at its own doses, on flat faces, and is fitted to no case, but wasn't built blind to any. Growth counted, self-limited or not, at any temperature that the paper tried, unless one foreign solid stayed favoured. The figures are rev-vdW-DF2's. Its new cases are too few for a pass. Of 6 processes that grew the metal, it grew it in 3, but all of those are just old cases with one more dose. In 6 that grew an oxide or a nitride, it grew no metal, but nothing else either. For 7 precursors, its temperatures of decomposition were a mean 219 K from the published ones (42% of the absolute temperature; +162 K with its sign), or 120 K (23%; +40 K) if their carbon can become graphite, against 85 K for guessing their median. Many of the published ones are only upper bounds, and one is disputed. On the old cases, which are no test of the changes, it grew the metal in 19 of the 24 that did (RPBE in 4, and rev-vdW-DF2 in 2 if every adsorbate crowds every other), and wrongly in 3 of the 11 that didn't. It was off by 78 K (16%; +58 K) in 18 lowest reported temperatures of growth, against 47 K for guessing, and by 267 K (50%; +255 K) in 8 of decomposition, or 126 K (24%; +37 K) with graphite, against 86 K. Temperatures outside 50 to 650 °C count as those ends, and without graphite 9 of the 15 precursors didn't decompose below 650 °C. Most of the processes that grew the metal burn the ligands of Ru, Rh or Ir, and none confirms the model's growth from a chloride, or of a silicide or an aluminide.", "Against the tabulated enthalpies of 26 whole reactions of 12 precursors (halides, carbonyls and RuO₄), for each molecule of precursor, the mean absolute error was 1.57 eV (47% of the mean size) in rev-vdW-DF2, 1.59 (47%) in r²SCAN+rVV10, 1.94 (57%) in optB88-vdW and 1.76 (52%) in RPBE. Every one was too far uphill in every method, so the methods' spread doesn't show this error. VASP repeated three of them in all but RPBE, and was a further 0.05 to 0.36 eV uphill (2% to 13% of the error). In rev-vdW-DF2, 93 differences between them of over 0.3 eV (5.1 on average) were 15% off, and 95% had the right sign. So rev-vdW-DF2 missed our pass mark (0.5 eV and 15%). For 3 that burn two precursors' ligands, the mean absolute error was 5.53 eV (8.9% of the mean size) in rev-vdW-DF2, 4.46 (7.1%) in r²SCAN+rVV10, 5.67 (9.1%) in optB88-vdW and 4.88 (7.8%) in RPBE. So rev-vdW-DF2 missed our pass mark (the same).", "Against 15 barriers of small molecules on Ru, Rh, Ir and NiAl, derived from measurements (three are those of functionals that match molecular beams, one of them RPBE), the mean absolute error was 0.41 eV (46% of the mean size) in rev-vdW-DF2, 0.50 (55%) in r²SCAN+rVV10, 0.35 (39%) in optB88-vdW and 0.16 (18%) in RPBE. On average rev-vdW-DF2 put the 7 from the gas 0.56 eV (77%) too low, the 5 splittings on the surface 0.29 eV (31%) too low and the 3 recombinations 0.28 eV (22%) too high. In rev-vdW-DF2, 29 differences between them of over 0.2 eV (0.87 on average) were 58% off, and 86% had the right sign. So rev-vdW-DF2 missed our pass mark (0.2 eV and 25%, with differences under 50% off and 85% right in sign). RPBE met it. Trends between faces are barely tested. No measured case had a halogen, a precursor or a large ligand, or was on Mo or a silicide.", "Against 9 binding energies of H, O and small molecules on Ru, Rh and Ir, derived from measurements, the mean absolute error was 0.33 eV (29% of the mean size) in rev-vdW-DF2, 0.49 (43%) in r²SCAN+rVV10, 0.33 (29%) in optB88-vdW and 0.29 (25%) in RPBE. In rev-vdW-DF2, all of them were too strong. RPBE's error is mostly that of NH₃ and two alkanes, which it binds too weakly or not at all. In rev-vdW-DF2, 7 differences between them of over 0.2 eV (0.61 on average) were 25% off, and 100% had the right sign. So rev-vdW-DF2 missed our pass mark (0.2 eV and 25%, with differences under 50% off and 85% right in sign). Trends between faces are barely tested. No measured case had a halogen, a precursor or a large ligand, or was on Mo or a compound."], "this_network": {"fragments": 40, "steps": {"with a saddle": 58, "with no saddle on their lowest proposed path": 1, "with an estimated top": 2, "dropped, since a fragment of theirs falls apart by itself": 1}, "layers": 11}, "how_steps_are_given": "Each functional's list is the reaction energy and the barrier (electronic, in eV), and log10 of the rate constant per second at 200, 300 and 400 °C. All are for the bare face, and count from reactants that lie apart, so crowding changes them. A rate is the constant times each reactant's coverage, and a landing's is for one site at its dose's pressure. The bonds and the prefactor are rev-vdW-DF2's, and the prefactor goes with the electronic barrier at 300 °C. The lists of fastest steps rank only scissions, chosen transfers and desorption, and not additions or most other reverse steps, which may be faster.", "cycle": {"simulation": "rev-vdW-DF2's at 100 °C", "outcome": "self-limited growth, off the film's composition", "its last cycle's balance for each Ta atom, to two figures, without traces but with side reactions, which an endless supply of gas can make huge": "5 Al(C2H5)3(g) + 0.91 TaF5(g) → Ta(s) + 5 Al(C2H5)2F(g) + 2.5 C2H4(g) + 2.5 C2H6(g)", "route": "One closed route along that cycle's net flows, for one unit of Ta. Others run beside it, so its net reaction needn't be the balance.", "net": {"reaction": "5 Al(C2H5)3(g) + TaF5(g) → Ta(s) + 5 Al(C2H5)2F(g) + 5/2 C2H4(g) + 5/2 C2H6(g)", "electronic energy, and free energy at 200, 300 and 400 °C with each gas at 1 bar, in eV": {"rev-vdW-DF2": [-1.47, -4.27, -4.84, -5.38], "r²SCAN+rVV10": [-1.13, -3.93, -4.5, -5.04], "optB88-vdW": [-1.38, -4.18, -4.75, -5.3], "RPBE": [-1.74, -4.54, -5.11, -5.66]}, "agreement": "The functionals agree on the sign at 300 °C, where they differ by up to 0.61 eV, or 13% of its mean size.", "by_other_methods": {"about": "Enthalpy at 298 K, partly from measurement. The gases and the solid's free atoms are in each method, in Gaussians, with rev-vdW-DF2's vibrations. The atoms condense by their elements' measured enthalpies of sublimation (CRC Handbook, 2000), and a compound forms from its elements in rev-vdW-DF2. It has no spin–orbit coupling, whose lowering of a heavy atom would put deposition further downhill. No rate or simulation uses it. Against the tabulated enthalpies of 12 reductions of gaseous halides and oxides by H₂, the mean absolute error was 0.46 eV (20% of the mean size) in ωB97M-V, 0.55 (23%) in ωB97M(2) and 0.35 (15%) in CCSD(T). So ωB97M-V missed our pass mark (0.5 eV and 15%). On the 26 reactions by which the slabs' methods were checked, the mean absolute error was 0.72 eV (21% of the mean size) in ωB97M-V, 0.85 (25%) in ωB97M(2) and 0.32 (9.4%) in CCSD(T). On the 3 that burn ligands, the mean absolute error was 1.68 eV (2.7% of the mean size) in ωB97M-V, 1.68 (2.7%) in ωB97M(2) and 0.32 (2.1%) in CCSD(T) (on the 1 that gave a value). No scored case had Rh or Ir.", "enthalpy_at_25_°C_eV": {"CCSD(T)": -1.9, "ωB97M-V": -1.8, "ωB97M(2)": -1.55}}}, "doses": [{"dose": "TaF5", "sum": "TaF5(g) → TaF4* + F*", "steps": [{"step": "TaF5(g) → TaF5*", "rev-vdW-DF2": [-2.21, 0.0, 3.7, 3.6, 3.6], "r²SCAN+rVV10": [-2.57, 0.0, 3.5, 3.6, 3.6], "optB88-vdW": [-2.34, 0.0, 3.7, 3.6, 3.6], "RPBE": [-0.88, 0.0, 3.7, 3.6, 3.6]}, {"step": "TaF5* → TaF4* + F*", "rev-vdW-DF2": [-0.12, 0.11, 11.8, 12.0, 12.1], "r²SCAN+rVV10": [-0.01, 11.4, 11.7, 11.9], "optB88-vdW": [-0.1, 0.12, 11.7, 11.9, 12.1], "RPBE": [-0.25, 0.07, 12.2, 12.3, 12.4], "bonds_at_the_saddle": "Ta–F 2.45 Å", "log10_prefactor": 13.0}]}, {"dose": "Al(C2H5)3", "sum": "5 Al(C2H5)3(g) + TaF4* + F* → Ta(s) + 5 Al(C2H5)2F(g) + 5/2 C2H4(g) + 5/2 C2H6(g)", "steps": [{"step": "Al(C2H5)3(g) → Al(C2H5)3*", "times": "5", "rev-vdW-DF2": [-1.42, 0.0, 4.9, 4.8, 4.8], "r²SCAN+rVV10": [-1.61, 0.0, 4.9, 4.8, 4.8], "optB88-vdW": [-1.39, 0.0, 4.9, 4.8, 4.8], "RPBE": [-0.05, 0.0, -1.3, -1.2, -1.0]}, {"step": "Al(C2H5)3* → Al(C2H5)2* + C2H5*, with no saddle by assumption", "times": "5", "note": "Many starts of Al(C2H5)3* fell apart as they relaxed on the learned potential PET-MAD, so the simulation lets it split and rejoin with no saddle, beside any path that has one. DFT didn't test that.", "reaction_energy_eV": {"rev-vdW-DF2": 0.13, "r²SCAN+rVV10": 0.28, "optB88-vdW": 0.07, "RPBE": -0.22}}, {"step": "TaF4* + C2H5* → Ta(C2H5)F4*", "times": "5", "rev-vdW-DF2": [0.1, 0.5, 6.1, 7.1, 7.8], "r²SCAN+rVV10": [-0.11, 0.48, 6.4, 7.3, 7.9], "optB88-vdW": [0.09, 0.51, 6.1, 7.1, 7.8], "RPBE": [0.35, 0.64, 4.7, 5.9, 6.8], "bonds_at_the_saddle": "Ta–C 3.50 Å", "log10_prefactor": 11.5}, {"step": "Ta(C2H5)F4* → Ta(C2H4)F4* + H*", "times": "5/2", "rev-vdW-DF2": [0.28, 0.76, 5.3, 6.6, 7.4], "r²SCAN+rVV10": [0.33, 0.81, 4.7, 6.1, 7.0], "optB88-vdW": [0.32, 0.77, 5.1, 6.4, 7.3], "RPBE": [0.23, 0.77, 5.1, 6.4, 7.3], "bonds_at_the_saddle": "C–H 1.76 Å", "log10_prefactor": 13.2}, {"step": "Ta(C2H4)F4* → TaF4* + C2H4*", "times": "5/2", "rev-vdW-DF2": [0.4, 0.91, 4.2, 6.0, 7.2], "r²SCAN+rVV10": [0.67, 0.9, 4.4, 6.1, 7.4], "optB88-vdW": [0.36, 0.85, 4.9, 6.6, 7.7], "RPBE": [0.33, 0.8, 5.4, 7.0, 8.1], "bonds_at_the_saddle": "Ta–C 2.59 Å", "log10_prefactor": 14.0}, {"step": "Ta(C2H5)F4* + H* → TaF4* + C2H6*", "times": "5/2", "rev-vdW-DF2": [-0.66, 0.4, 8.5, 9.3, 9.9], "r²SCAN+rVV10": [-0.52, 0.45, 8.0, 8.9, 9.6], "optB88-vdW": [-0.61, 0.47, 7.7, 8.7, 9.4], "RPBE": [-1.09, 0.16, 11.0, 11.4, 11.7], "bonds_at_the_saddle": "Ta–C 2.46 Å, C–H 1.35 Å", "log10_prefactor": 12.8}, {"step": "TaF4* → TaF3* + F*", "rev-vdW-DF2": [0.27, 0.52, 7.1, 8.1, 8.7], "r²SCAN+rVV10": [0.38, 0.6, 6.2, 7.3, 8.1], "optB88-vdW": [0.24, 0.49, 7.3, 8.3, 8.9], "RPBE": [0.22, 0.47, 7.6, 8.5, 9.1], "bonds_at_the_saddle": "Ta–F 2.75 Å", "log10_prefactor": 12.6}, {"step": "TaF3* → TaF2* + F*", "rev-vdW-DF2": [0.27, 0.36, 9.3, 9.9, 10.4], "r²SCAN+rVV10": [0.36, 0.46, 8.3, 9.1, 9.7], "optB88-vdW": [0.3, 0.36, 9.3, 9.9, 10.4], "RPBE": [-0.01, 0.27, 10.2, 10.7, 11.1], "bonds_at_the_saddle": "Ta–F 2.82 Å", "log10_prefactor": 13.1}, {"step": "TaF2* → TaF* + F*", "note": "Its top is the highest of several saddles.", "rev-vdW-DF2": [0.22, 0.65, 5.6, 6.8, 7.7], "r²SCAN+rVV10": [0.25, 0.79, 4.1, 5.6, 6.6], "optB88-vdW": [0.19, 0.61, 6.1, 7.2, 8.0], "RPBE": [0.18, 0.77, 4.4, 5.8, 6.8], "bonds_at_the_saddle": "Ta–F 2.77 Å", "log10_prefactor": 12.5}, {"step": "C2H4* → C2H4(g)", "times": "5/2", "rev-vdW-DF2": [0.63, 0.63, 10.1, 11.2, 11.9], "r²SCAN+rVV10": [0.6, 0.6, 10.4, 11.4, 12.1], "optB88-vdW": [0.68, 0.68, 9.6, 10.7, 11.5], "RPBE": [0.16, 0.16, 13.0, 13.1, 13.1], "log10_prefactor": 16.7}, {"step": "C2H6* → C2H6(g)", "times": "5/2", "rev-vdW-DF2": [0.21, 0.21, 12.0, 12.2, 12.3], "r²SCAN+rVV10": [0.21, 0.21, 12.0, 12.2, 12.3], "optB88-vdW": [0.26, 0.26, 11.5, 11.7, 11.9], "RPBE": [-0.08, 0.0, 13.0, 13.1, 13.1], "log10_prefactor": 14.0}, {"step": "TaF* → Ta* + F*", "rev-vdW-DF2": [0.64, 0.94, 2.5, 4.2, 5.5], "r²SCAN+rVV10": [0.88, 1.2, -0.3, 1.9, 3.5], "optB88-vdW": [0.62, 0.9, 2.9, 4.5, 5.7], "RPBE": [0.83, 1.13, 0.5, 2.6, 4.1], "bonds_at_the_saddle": "Ta–F 3.05 Å", "log10_prefactor": 12.5}, {"step": "Al(C2H5)2* + F* → Al(C2H5)2F*", "times": "5", "rev-vdW-DF2": [-0.65, 0.01, 11.7, 11.7, 11.7], "r²SCAN+rVV10": [-0.81, 0.0, 12.3, 12.2, 12.1], "optB88-vdW": [-0.65, 0.03, 11.4, 11.5, 11.5], "RPBE": [-0.49, 0.13, 10.4, 10.7, 10.8], "bonds_at_the_saddle": "Al–F 3.07 Å", "log10_prefactor": 11.8}, {"step": "Al(C2H5)2F* → Al(C2H5)2F(g)", "times": "5", "rev-vdW-DF2": [1.74, 1.74, 0.7, 3.8, 6.0], "r²SCAN+rVV10": [2.01, 2.01, -2.1, 1.5, 4.0], "optB88-vdW": [1.74, 1.74, 0.7, 3.8, 6.0], "RPBE": [0.67, 0.67, 12.1, 13.1, 13.1], "log10_prefactor": 19.2}, {"step": "Ta* → Ta(s)", "reaction_energy_eV": {"rev-vdW-DF2": -2.2, "r²SCAN+rVV10": -2.41, "optB88-vdW": -2.14, "RPBE": -2.03}}]}]}, "competing_reactions": {"fastest_steps_of_each_reactant_and_ligand": {"TaF5*": [{"step": "TaF5* → TaF4* + F*", "values": "as above"}, {"step": "Al(C2H5)2* + TaF5* → Al(C2H5)2F* + TaF4*", "rev-vdW-DF2": [-0.78, 0.0, 11.9, 11.9, 11.9], "r²SCAN+rVV10": [-0.82, 0.0, 12.8, 12.6, 12.5], "optB88-vdW": [-0.75, 0.0, 11.8, 11.8, 11.8], "RPBE": [-0.75, 0.16, 10.1, 10.4, 10.6], "bonds_at_the_saddle": "Ta–F 2.49 Å, Al–F 2.49 Å", "log10_prefactor": 11.9}, {"step": "Al(C2H5)3* + TaF5* → Al(C2H5)3F* + TaF4*", "note": "Its top isn't a converged saddle, but is held where a learned potential's was. In DFT further bonds parted beyond its top.", "rev-vdW-DF2": [-0.2, 11.5, 11.8, 12.0], "r²SCAN+rVV10": [-0.01, 0.16, 11.3, 11.6, 11.8], "optB88-vdW": [-0.36, 0.12, 11.7, 12.0, 12.1], "RPBE": [-0.7, 0.16, 11.3, 11.6, 11.9], "log10_prefactor": 13.0}, {"step": "TaF5* → TaF5(g)", "rev-vdW-DF2": [2.21, 2.21, -4.7, -0.7, 2.0], "r²SCAN+rVV10": [2.57, 2.57, -8.5, -3.9, -0.7], "optB88-vdW": [2.34, 2.34, -6.1, -1.9, 1.0], "RPBE": [0.88, 0.88, 9.5, 11.0, 12.0], "log10_prefactor": 18.7}], "Al(C2H5)3*": [{"step": "Al(C2H5)3* → Al(C2H5)2* + C2H5*, with no saddle by assumption", "values": "as above"}, {"step": "Al(C2H5)3* → Al(C2H5)2* + C2H5*", "rev-vdW-DF2": [0.13, 0.13, 12.6, 12.7, 12.8], "r²SCAN+rVV10": [0.28, 0.28, 11.8, 12.2, 12.3], "optB88-vdW": [0.07, 0.07, 12.8, 12.9, 13.0], "RPBE": [-0.22, 0.0, 13.0, 13.1, 13.1], "bonds_at_the_saddle": "Al–C 2.90 Å", "log10_prefactor": 13.8}, {"step": "Al(C2H5)3* + TaF5* → Al(C2H5)3F* + TaF4*", "values": "as above"}, {"step": "Al(C2H5)3* → Al(C2H5)3(g)", "rev-vdW-DF2": [1.42, 1.42, 4.6, 7.0, 8.8], "r²SCAN+rVV10": [1.61, 1.61, 2.5, 5.4, 7.3], "optB88-vdW": [1.39, 1.39, 4.9, 7.3, 9.0], "RPBE": [0.05, 0.05, 13.0, 13.1, 13.1], "log10_prefactor": 19.5}], "C2H5*": [{"step": "C2H5* → C2H4* + H*", "rev-vdW-DF2": [0.79, 1.28, 0.4, 2.6, 4.2], "r²SCAN+rVV10": [0.89, 1.37, -0.6, 1.8, 3.5], "optB88-vdW": [0.76, 1.27, 0.6, 2.7, 4.3], "RPBE": [0.91, 1.33, 0.0, 2.2, 3.8], "bonds_at_the_saddle": "C–H 1.97 Å", "log10_prefactor": 13.9}, {"step": "C2H5* → CH3CH* + H*", "rev-vdW-DF2": [0.6, 1.56, -2.9, -0.2, 1.6], "r²SCAN+rVV10": [0.66, 1.54, -2.6, 0.0, 1.8], "optB88-vdW": [0.58, 1.68, -4.2, -1.3, 0.7], "RPBE": [0.75, 1.9, -6.4, -3.2, -0.9], "bonds_at_the_saddle": "C–H 1.68 Å", "log10_prefactor": 13.5}, {"step": "C2H5* → CH2* + CH3*", "rev-vdW-DF2": [0.18, 2.0, -7.6, -4.0, -1.4], "r²SCAN+rVV10": [0.21, 2.07, -8.3, -4.6, -1.9], "optB88-vdW": [0.12, 2.0, -7.6, -4.0, -1.5], "RPBE": [0.23, 2.1, -8.6, -4.9, -2.2], "bonds_at_the_saddle": "C–C 2.33 Å", "log10_prefactor": 13.6}]}, "the_precursor_alone": {"about": "One dose and purge of the precursor on the clean face at 400 °C, in rev-vdW-DF2's simulation.", "gases_given_off_less_taken_up_per_nm2": {"AlF(g)": 6.5, "TaF5(g)": -5.6, "AlF3(g)": 0.56, "TaF4(g)": 0.38}, "left_on_each_nm2": {"F*": 5.9, "AlF3*": 4.1}, "one_of_its_routes": "TaF5(g) → Ta(s) + 5 F*", "steps": [{"step": "TaF5(g) → TaF5*", "values": "as above"}, {"step": "TaF5* → TaF4* + F*", "values": "as above"}, {"step": "TaF4* → TaF3* + F*", "values": "as above"}, {"step": "TaF3* → TaF2* + F*", "values": "as above"}, {"step": "TaF2* → TaF* + F*", "values": "as above"}, {"step": "TaF* → Ta* + F*", "values": "as above"}, {"step": "Ta* → Ta(s)", "values": "as above"}]}, "by_thermodynamics": {"about": "Each reactant's most favourable overall reaction by itself or with the film, whatever its rate, among the calculated solids and this network's gases, by rev-vdW-DF2's free energy at 300 °C.", "TaF5": {"reaction": "13/15 Al3Ta(s) + TaF5(g) → 14/15 Ta2Al(s) + 5/3 AlF3(s)", "electronic energy, and free energy at 200, 300 and 400 °C with each gas at 1 bar, in eV": {"rev-vdW-DF2": [-5.19, -3.97, -3.73, -3.49], "r²SCAN+rVV10": [-5.95, -4.73, -4.49, -4.26], "optB88-vdW": [-5.68, -4.45, -4.22, -3.98], "RPBE": [-3.37, -2.15, -1.91, -1.67]}, "agreement": "The functionals agree on the sign at 300 °C, where they differ by up to 2.58 eV, or 72% of its mean size."}, "Al(C2H5)3": {"reaction": "21/13 Al3Ta(s) + Al(C2H5)3(g) → 19/13 Al4C3(s) + 21/13 TaC(s) + 15/2 H2(g)", "electronic energy, and free energy at 200, 300 and 400 °C with each gas at 1 bar, in eV": {"rev-vdW-DF2": [-0.41, -5.11, -5.76, -6.42], "r²SCAN+rVV10": [-0.19, -4.88, -5.53, -6.19], "optB88-vdW": [-1.0, -5.69, -6.34, -7.01], "RPBE": [2.08, -2.62, -3.27, -3.93]}, "agreement": "The functionals agree on the sign at 300 °C, where they differ by up to 3.07 eV, or 59% of its mean size."}}, "decomposition_in_the_gas": {"method": "Single points in Gaussian bases in our DFT code, on PBE0-D3(BJ) structures, for the single steps that a search with the learned potential OrbMol-v2 found likeliest. Saddles have transition-state theory's rates, and bonds that break without one a ceiling, from rejoining at every collision. The rates are for 10 Pa of the vapour in 100 Pa of N2, and are forward ones alone, so less is lost where the products rejoin. Surfaces, chains and routes of several steps aren't counted, and can be far faster. Against 5 measured rates of silanes' and aluminium alkyls' eliminations at high pressure, the rates were off by a mean factor of 18.1 in ωB97M-V, 19.8 in PBE0-D3(BJ) and 86.0 in r²SCAN-D4. As free-energy barriers, in ωB97M-V, 8 differences between them of over 0.2 eV (0.68 on average) were 29% off, and 100% had the right sign. So ωB97M-V missed our pass mark (tenfold, with differences under 50% off and 85% right in sign). No transition metal's rate was checked, nor the slowing at low pressure. These rates aren't in the simulation.", "TaF5": {"fastest_at_400_°C": "TaF5 → TaF4 + F", "log10 of a ceiling on the calculated channels' forward rate per second at 200, 300 and 400 °C": {"ωB97M-V": [-45.5, -34.5, -26.7], "PBE0-D3(BJ)": [-44.6, -33.7, -26.1], "r²SCAN-D4": [-46.8, -35.5, -27.6], "ωB97M(2)": [-45.9, -34.7, -26.9], "CCSD(T)": [-46.9, -35.4, -27.5]}, "notes_on_the_results": {"doubts": ["The splitting of Ta2F10 or Ta3F15 isn't counted as decomposition. In ωB97M-V, 1.77% of the formula units in 10 Pa are single TaF5 at 100 °C, and 100% at 400 °C. The total lacks their reactions with each other, and the oligomers' own channels."]}}, "Al(C2H5)3": {"fastest_at_400_°C": "Al(C2H5)3 → AlH(C2H5)2 + C2H4", "log10 of the calculated channels' forward rate per second at 200, 300 and 400 °C": {"ωB97M-V": [-1.5, 1.0, 2.8], "PBE0-D3(BJ)": [-0.8, 1.6, 3.3], "r²SCAN-D4": [0.5, 2.6, 4.2], "ωB97M(2)": [-2.0, 0.6, 2.4], "CCSD(T)": [-1.8, 0.8, 2.6]}}}}, "simulated_growth": {"about": "Simulated every 25 °C. Growth is the metal's atoms a nm² in the last cycle, and counts from 0.15. It's unlimited, as in chemical vapour deposition, if it's over 30 or if a dose of the precursor by itself still deposits over a quarter as much after 200 to 1,900 s of it, on the shared steps, which lack any traps or routes that this cycle's add. That deposit may then still be changing, by tenfold or more. What one reactant deposits otherwise is named at about that share, and etching is a net loss of the metal. Such rates assume an endless supply of gas. Self-limited growth needn't be saturated, since the cycle may clear the residues that stop a reactant by itself. A window is where growth is self-limited, the metal's share of the deposit is within 9 at.% of the film's, the precursor doesn't go on depositing with its residues, and no foreign solid is named. One is named only if it's favoured at the end of every dose (in unlimited growth, of the precursor's), among the elements and the incomplete set of compounds, nearly all binary, that were calculated. The face also has to hold over one atom a nm² of each of its foreign elements, even if only in whole ligands, so a solid may be favoured within a window too. Of several, the one that gains most for each of its atoms is named, though another may be more stable. Where the cycles swing, and no solid passes that test in all of them, one that passes it in over half of them is named. Wherever growth passed those tests as self-limited, up to five cycles were also run with the precursor's dose 100 times as long, and likewise with that of any co-reactant with Al or Zn. The precursor's part of a deposit is its metal, and that co-reactant's is all the rest. Unless that part was then under 4.5 atoms a nm², or under 7.5 times the usual growth, whole runs followed with the dose 10 and 100 times as long, and one that swings gives its mean. A rise from one length to the next is steep if each usual dose's length adds over 0.15 atoms a nm², and over a quarter of the usual growth. Growth doesn't count as self-limited where that part passes 45 atoms a nm² (80 for the precursor on a metal, with a co-reactant of Si or B, or with one of Al or Zn where the precursor alone deposits under 0.15) with or after a steep rise, even if it then levels off. Where the hundredfold dose gave under 45, but over 13.5 and over 22.5 times the usual growth, a dose 1,000 times as long was run too, which counts only if its own rise is steep. All those runs start from the clean face, which a longer dose can poison sooner, so a rise can be missed. The amounts are given up to 400 °C, and not for the further runs. All four functionals put every checked deposition from a halide, a carbonyl or RuO4 too far uphill, by about half of its enthalpy's mean size, so a lack of growth, or etching, may be false even where they agree.", "doubt": "AlF or AlF3 or TaF4 leaves as fast as its vapour pressure in the model allows at 275 to 475 °C in rev-vdW-DF2; 300 and 425 to 625 °C in r²SCAN+rVV10; 250 to 375 and 425 to 525 °C in optB88-vdW. That rate is an upper bound, and the pressure can be several powers of ten off, so any etching, onset or end of growth there is unsure. At 275 to 300 °C in rev-vdW-DF2; 275 to 300 °C in optB88-vdW the cycles don't settle, but swing, and their mean is given. Such swings need the model's uniform layer, and may not be real. Whether the film grows up to 400 °C in rev-vdW-DF2 is reversed if a metal atom can join or leave the film with one halogen, as at a kink. In rev-vdW-DF2 at 350 to 400 °C a dose converts or removes nearly all of the main solid in the one layer within reach, so with a deeper reach it might go on.", "rev-vdW-DF2": {"outcomes": {"50 to 125 °C": "self-limited growth, off the film's composition", "150 °C": "growth, off the film's composition, with solid Ta2H (which is unstable to its elements at 300 °C, and so stands for an impure film) favoured; the co-reactant by itself, from the clean face, goes on depositing its own metal", "175 °C": "growth, off the film's composition; the co-reactant by itself, from the clean face, goes on depositing its own metal", "200 °C": "growth; the co-reactant by itself, from the clean face, goes on depositing its own metal", "225 to 250 °C": "no growth of Al3Ta, with solid AlF3 favoured; the co-reactant by itself, from the clean face, goes on depositing its own metal", "275 °C": "growth, off the film's composition, with solid AlF3 favoured; the co-reactant by itself, from the clean face, goes on depositing its own metal", "300 °C": "the cycles deposit an excess of the co-reactant's metal, off the film's composition, with solid AlF3 favoured; the co-reactant by itself, from the clean face, goes on depositing its own metal", "325 °C": "the cycles deposit an excess of the co-reactant's metal, off the film's composition; the co-reactant by itself, from the clean face, goes on depositing its own metal", "350 to 650 °C": "the cycles deposit an excess of the co-reactant's metal, off the film's composition; a dose converts or removes nearly all of the main solid within reach, so the amounts may depend on that assumed depth; the co-reactant by itself, from the clean face, goes on depositing its own metal"}, "°C": [100, 150, 200, 250, 300, 350, 400], "Ta in a cycle": [2.9, 3.5, 5.6, 0.0072, 1.4, 5.3, 9.3], "Al in a cycle": [0, 0.3, 19, 0.021, 140, 17000, 59000], "Ta from the precursor alone": [0, 0, 0.012, 0.023, 0.017, 0, 0], "atoms from Al(C2H5)3 alone, in one dose after a long exposure of the clean face": [0, 1.3, 31, 420, 3700, 17000, 59000], "where_the_layer_swings_from_cycle_to_cycle_so_that_the_last_ones'_mean_is_given": "200 and 275 to 300 °C"}, "r²SCAN+rVV10": {"outcomes": {"50 to 75 °C": "no growth of Al3Ta, with solid AlF3 favoured", "100 °C": "no growth of Al3Ta", "125 to 150 °C": "self-limited growth, off the film's composition, with solid Ta2H (which is unstable to its elements at 300 °C, and so stands for an impure film) favoured", "175 °C": "growth, off the film's composition, with solid Ta2H (which is unstable to its elements at 300 °C, and so stands for an impure film) favoured; the co-reactant by itself, from the clean face, goes on depositing its own metal", "200 °C": "growth, off the film's composition; the co-reactant by itself, from the clean face, goes on depositing its own metal", "225 °C": "growth; the co-reactant by itself, from the clean face, goes on depositing its own metal", "250 °C": "the cycles deposit an excess of the co-reactant's metal, off the film's composition; a dose converts or removes nearly all of the main solid within reach, so the amounts may depend on that assumed depth; the co-reactant by itself, from the clean face, goes on depositing its own metal", "275 to 325 °C": "the cycles deposit an excess of the co-reactant's metal, off the film's composition; the co-reactant by itself, from the clean face, goes on depositing its own metal", "350 °C": "no growth of Al3Ta, with solid AlF3 favoured; the co-reactant by itself, from the clean face, goes on depositing its own metal", "375 to 475 °C": "the cycles deposit an excess of the co-reactant's metal, off the film's composition; the co-reactant by itself, from the clean face, goes on depositing its own metal", "500 to 650 °C": "the cycles deposit an excess of the co-reactant's metal, off the film's composition; a dose converts or removes nearly all of the main solid within reach, so the amounts may depend on that assumed depth; the co-reactant by itself, from the clean face, goes on depositing its own metal"}, "°C": [100, 150, 200, 250, 300, 350, 400], "Ta in a cycle": [0.021, 1.1, 3.5, 5.6, 5.6, 0, 3.9], "Al in a cycle": [-0.021, 0.18, 2.4, 52, 420, 0, 5000], "Ta from the precursor alone": [0, 0.0092, 0, 0, 0, 0, 0], "atoms from Al(C2H5)3 alone, in one dose after a long exposure of the clean face": [0, 0.1, 3.2, 57, 440, 2300, 9200], "atoms a nm² in a cycle with longer doses of Al(C2H5)3": {"150 °C": {"times as long": [1, 10, 100], "Ta": [1.1, 2.5, 3.5], "Al": [0.18, 1.1, 11]}}, "at_100_°C_where_the_cycles_give_no_growth": {"left_on_each_nm2": {"TaF*": 5.0, "H*": 0.71, "Al(C2H5)2F*": 0.41, "Al(C2H5)3*": 0.26}, "most_limiting_step": "TaF* → Ta* + F*, in the dose and purge of Al(C2H5)3. Its barrier on the bare face is 1.20 eV. Made ten times faster both ways, it raises the growth a few cycles later from 0.021 to 0.2, the most of 15 tried that pile up no residue. Over the last 20 of 200 more cycles the mean growth is 0.2 with that haste, and 0.021 without. It makes a bare adatom, which real growth may not need."}}, "optB88-vdW": {"outcomes": {"50 to 125 °C": "self-limited growth, off the film's composition", "150 °C": "growth, off the film's composition, with solid Ta2H (which is unstable to its elements at 300 °C, and so stands for an impure film) favoured; the co-reactant by itself, from the clean face, goes on depositing its own metal", "175 °C": "growth, off the film's composition; the co-reactant by itself, from the clean face, goes on depositing its own metal", "200 to 250 °C": "no growth of Al3Ta, with solid AlF3 favoured; the co-reactant by itself, from the clean face, goes on depositing its own metal", "275 to 300 °C": "the cycles deposit an excess of the co-reactant's metal, off the film's composition, with solid AlF3 favoured; the co-reactant by itself, from the clean face, goes on depositing its own metal", "325 to 650 °C": "the cycles deposit an excess of the co-reactant's metal, off the film's composition; a dose converts or removes nearly all of the main solid within reach, so the amounts may depend on that assumed depth; the co-reactant by itself, from the clean face, goes on depositing its own metal"}, "°C": [100, 150, 200, 250, 300, 350, 400], "Ta in a cycle": [2.9, 3.5, 0, 0.01, 2.2, 6.9, 10], "Al in a cycle": [0, 0.34, 0.0056, 0.03, 1200, 26000, 85000], "Ta from the precursor alone": [0, 0, 0.017, 0.027, 0, 0, 0], "atoms from Al(C2H5)3 alone, in one dose after a long exposure of the clean face": [0, 1.7, 42, 560, 4800, 26000, 85000], "where_the_layer_swings_from_cycle_to_cycle_so_that_the_last_ones'_mean_is_given": "275 to 300 °C"}, "RPBE": {"outcomes": {"50 to 150 °C": "no growth of Al3Ta", "175 to 200 °C": "self-limited growth, off the film's composition", "225 °C": "growth, off the film's composition; a dose converts or removes nearly all of the main solid within reach, so the amounts may depend on that assumed depth; the deposit rises steeply with a longer dose of Al(C2H5)3, to several layers", "250 to 575 °C": "growth, off the film's composition; a dose converts or removes nearly all of the main solid within reach, so the amounts may depend on that assumed depth; the co-reactant by itself, from the clean face, goes on depositing its own metal", "600 to 625 °C": "growth; a dose converts or removes nearly all of the main solid within reach, so the amounts may depend on that assumed depth; the co-reactant by itself, from the clean face, goes on depositing its own metal", "650 °C": "etching; a dose converts or removes nearly all of the main solid within reach, so the amounts may depend on that assumed depth; the co-reactant by itself, from the clean face, goes on depositing its own metal"}, "°C": [100, 150, 200, 250, 300, 350, 400], "Ta in a cycle": [0.052, 0.1, 0.68, 2.7, 3.0, 3.3, 3.5], "Al in a cycle": [0, 0, 0.9, 1.1, 1.4, 1.7], "Ta from the precursor alone": [0.019, 0, 0, 0, 0, 0, 0], "atoms from Al(C2H5)3 alone, in one dose after a long exposure of the clean face": [0, 0, 0.1, 1.2, 5.8, 7.9, 8.9], "atoms a nm² in a cycle with longer doses of Al(C2H5)3": {"175 °C": {"times as long": [1, 10, 100], "Ta": [0.24, 1.1, 2.3], "Al": [0.11, 0.89, 7.0]}, "200 °C": {"times as long": [1, 10, 100, 1000], "Ta": [0.68, 2.9, 5.3, 6.0], "Al": [4.7, 16, 96]}, "225 °C": {"times as long": [1, 10, 100], "Ta": [1.8, 5.7, 13], "Al": [0.42, 17, 55]}}, "earlier_cycles_that_did_grow_where_the_last_doesn't,_if_ten_or_more": {"100 °C": 19, "125 °C": 12, "150 °C": 20}, "where_the_layer_swings_from_cycle_to_cycle_so_that_the_last_ones'_mean_is_given": "650 °C", "at_150_°C_where_the_cycles_give_no_growth": {"left_on_each_nm2": {"C2H5*": 0.64, "H*": 0.24}, "most_limiting_step": "C2H5* → C2H4* + H*, in the dose and purge of Al(C2H5)3. Its barrier on the bare face is 1.33 eV. Made ten times faster both ways, it raises the growth a few cycles later from 0.1 to 0.16, the most of 20 tried that pile up no residue. Over the last 20 of 200 more cycles the mean growth is 0.23 with that haste, and 0.1 without."}}, "rev-vdW-DF2, if every adsorbate crowds every other": {"50 °C": "no growth of Al3Ta, with solid AlF3 favoured", "75 °C": "self-limited growth, off the film's composition, with solid Ta2H (which is unstable to its elements at 300 °C, and so stands for an impure film) favoured", "100 to 175 °C": "self-limited growth, off the film's composition", "200 °C": "growth; the co-reactant by itself, from the clean face, goes on depositing its own metal", "225 to 250 °C": "no growth of Al3Ta, with solid AlF3 favoured; the co-reactant by itself, from the clean face, goes on depositing its own metal", "275 °C": "growth, off the film's composition, with solid AlF3 favoured; the co-reactant by itself, from the clean face, goes on depositing its own metal", "300 to 350 °C": "the cycles deposit an excess of the co-reactant's metal, off the film's composition; the co-reactant by itself, from the clean face, goes on depositing its own metal", "375 to 650 °C": "the cycles deposit an excess of the co-reactant's metal, off the film's composition; a dose converts or removes nearly all of the main solid within reach, so the amounts may depend on that assumed depth; the co-reactant by itself, from the clean face, goes on depositing its own metal"}, "rev-vdW-DF2, if a metal atom can join or leave the film with one halogen, as at a kink": {"50 to 75 °C": "self-limited growth, off the film's composition", "100 °C": "no growth of Al3Ta, with solid AlF3 favoured", "125 to 275 °C": "no growth of Al3Ta, with solid AlF3 favoured; the co-reactant by itself, from the clean face, goes on depositing its own metal", "300 °C": "the cycles deposit an excess of the co-reactant's metal, off the film's composition, with solid AlF3 favoured; a dose converts or removes nearly all of the main solid within reach, so the amounts may depend on that assumed depth; the co-reactant by itself, from the clean face, goes on depositing its own metal", "325 to 650 °C": "the cycles deposit an excess of the co-reactant's metal, off the film's composition; a dose converts or removes nearly all of the main solid within reach, so the amounts may depend on that assumed depth; the co-reactant by itself, from the clean face, goes on depositing its own metal"}}, "one_simulated_cycle": {"about": "Cycle 39 of rev-vdW-DF2's simulation at 100 °C, on each nm². Only the largest amounts are given.", "doses": [{"dose": "TaF5", "gases_given_off_less_taken_up": {"TaF5(g)": -2.6, "C2H6(g)": 2.4, "C2H4(g)": 1.9, "[TaF5]2(g)": -0.12, "[TaF5]3(g)": -0.011}, "left_after_its_purge": {"TaF4*": 2.8, "F*": 2.8}, "change_in_solids": {}}, {"dose": "Al(C2H5)3", "gases_given_off_less_taken_up": {"Al(C2H5)2F(g)": 14, "Al(C2H5)3(g)": -14, "C2H4(g)": 5.2, "C2H6(g)": 4.8, "[Al(C2H5)3]2(g)": -0.01}, "left_after_its_purge": {"C2H5*": 4.3, "H*": 0.5}, "change_in_solids": {"Ta(s)": 2.9}}]}, "simulated_window_up_to_400_°C": {"rev-vdW-DF2": "none", "r²SCAN+rVV10": "none", "optB88-vdW": "none", "RPBE": "none", "agreement": "No functional has one.", "rev-vdW-DF2, if every adsorbate crowds every other": "none", "rev-vdW-DF2, if a metal atom can join or leave the film with one halogen, as at a kink": "none", "self-limited growth, without the window's other conditions": {"rev-vdW-DF2": "50 to 125 °C", "r²SCAN+rVV10": "125 to 150 °C", "optB88-vdW": "50 to 125 °C", "RPBE": "175 to 200 °C"}}}